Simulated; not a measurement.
{"step": "CCHCHCHCCHC* → CHCCHCHCHC* + C*", "face": "Rh(211)", "about": "Part of a network of reactions for the thermal atomic layer deposition of Rh on itself. The slab was cut from the crystal at rev-vdW-DF2's lattice (a = 3.811 Å), and is 8.4 Å thick, with its lowest 50% of atoms held. It has (111) terraces three atoms wide, between (100) steps. In rev-vdW-DF2's tests of this slab with Cl, CO and an adatom, a finer k-mesh than the energies' moved an energy of adsorption by up to 0.02 eV (1.3%), a wider cell (where the site was the same) by 0.006 eV (0.4%), and more held layers by 0.03 eV (1.7%), where the percentages are of those energies' mean size. The clean slab has no moment in rev-vdW-DF2, but r²SCAN+rVV10 has a magnetic state that is 2 meV an atom lower, which isn't used.", "method": "Plane-wave PAW DFT in our DFT code. rev-vdW-DF2 made the structures and vibrations, from starts that learned potentials proposed, and r²SCAN+rVV10, optB88-vdW and RPBE are single points on those structures. optB88-vdW is close kin to rev-vdW-DF2, so their agreement shows little, and RPBE has no dispersion, so it binds large fragments too weakly. A star marks what is adsorbed. Each fragment is alone in its cell on a clean face, where a film that grows is crowded and rough. Energies are electronic, with no zero-point energy unless they say so. The slab is Rh72, with its lowest 36 atoms held, in a cell of 1.07 nm² by 25 Å, with a dipole correction. Its k-mesh is 2×2 shifted for structures and 3×3 for energies, which are extrapolated from a Gaussian smearing of 0.2 eV. Each energy had a search for lower electronic states. rev-vdW-DF2's also tested for a magnet, and the other methods have spin only where it found one. Wavenumbers are with the slab held still, so by the reduced mass the stretch of a bond to one of its atoms is too low, by up to about half where that atom is much the lighter. Reactants and products are each at their lowest found, and apart, from runs that aren't among those timed here. Atoms count as bonded within 1.22 times the sum of their covalent radii plus 0.1 Å, and hollows of different stacking aren't told apart.", "search": "The learned potential PET-MAD began 18 scans and 40 guesses with the bonds half made, and refined the lowest, which it also tried at 24 other places. Another learned potential climbed from 32 copies of the lowest tops. DFT tried 3 of the lowest paths, and a lower one may exist. Moves between sites and conformers are taken to be faster than the step. One calculator jumped between all these structures, which is the likely cause of any warning on its trajectory's energy.", "known_errors": ["Against 15 barriers of small molecules on Ru, Rh, Ir and NiAl, derived from measurements (three are those of functionals that match molecular beams, one of them RPBE), the mean absolute error was 0.41 eV (46% of the mean size) in rev-vdW-DF2, 0.50 (55%) in r²SCAN+rVV10, 0.35 (39%) in optB88-vdW and 0.16 (18%) in RPBE. On average rev-vdW-DF2 put the 7 from the gas 0.56 eV (77%) too low, the 5 splittings on the surface 0.29 eV (31%) too low and the 3 recombinations 0.28 eV (22%) too high. In rev-vdW-DF2, 29 differences between them of over 0.2 eV (0.87 on average) were 58% off, and 86% had the right sign. So rev-vdW-DF2 missed our pass mark (0.2 eV and 25%, with differences under 50% off and 85% right in sign). RPBE met it. Trends between faces are barely tested. No measured case had a halogen, a precursor or a large ligand, or was on Mo or a silicide.", "A random 162 steps were searched again on PET-MAD alone, about three times as hard and from another seed. In rev-vdW-DF2 its top was over 0.1 eV lower (about 14% of a typical barrier) in 24, and that much higher in 11. Only 10 of the lower ones were converged saddles that lead to the products, and those were at most 0.5 eV lower.", "As a test of the program alone, VASP made r²SCAN+rVV10 single points on the same structures for 1099 steps of smaller fragments without spin. Its barriers differed from our DFT code's by a mean 0.004 eV (0.6% of their mean size), and by at most 0.03."], "outcome": "The top is a saddle that was converged on DFT's forces, with a negative curvature along its mode. DFT relaxations from its two sides gave the structures before and after it. Those could stop at 0.05 eV/Å, so either may be a shelf and no true minimum.", "top_above_the_reactants_eV": {"rev-vdW-DF2": 1.26, "r²SCAN+rVV10": 1.32, "optB88-vdW": 1.24, "RPBE": 1.27, "range": "0.08 eV, 6% of their mean size (0.08 eV without RPBE)"}, "reaction_energy_eV": {"rev-vdW-DF2": -0.48, "r²SCAN+rVV10": -0.63, "optB88-vdW": -0.39, "RPBE": -0.39, "range": "0.24 eV, 51% of their mean size (0.24 eV without RPBE)", "signs": "agree"}, "rates": {"about": "By transition-state theory, at kT/h over the highest in free energy of the top and the two sides, with no tunnelling, diffusion or count of equivalent paths. Where two fragments meet, a constant is per site, and is to be multiplied by both coverages. The adsorbate's atoms vibrate harmonically on a rigid slab, with imaginary modes and those under 50 cm⁻¹ raised to that, which understates the entropy of what is loosely bound.", "°C": [200, 300, 400], "forward": {"rev-vdW-DF2_zero_point_change_to_the_top_eV": -0.08, "rev-vdW-DF2_prefactor_over_the_top_at_300_°C_per_s": "8.0e+12", "log10_rate_constant_per_s": {"rev-vdW-DF2": [0.2, 2.5, 4.1], "r²SCAN+rVV10": [-0.4, 2.0, 3.7], "optB88-vdW": [0.4, 2.7, 4.2], "RPBE": [0.1, 2.4, 4.0], "range": [0.8, 0.7, 0.5], "range_without_RPBE": [0.8, 0.7, 0.5]}}, "backward": {"rev-vdW-DF2_zero_point_change_to_the_top_eV": -0.03, "rev-vdW-DF2_prefactor_over_the_top_at_300_°C_per_s": "6.9e+12", "log10_rate_constant_per_s": {"rev-vdW-DF2": [-5.5, -2.2, 0.0], "r²SCAN+rVV10": [-7.6, -4.0, -1.5], "optB88-vdW": [-4.3, -1.3, 0.9], "RPBE": [-4.6, -1.5, 0.7], "range": [3.3, 2.7, 2.4], "range_without_RPBE": [3.3, 2.7, 2.4]}}}, "in_rev-vdW-DF2": {"apart": {"CCHCHCHCCHC*": "C to 3 Rh (×3); C to 1 Rh (×3); C to 2 Rh", "C*": "C to 5 Rh", "CHCCHCHCHC*": "C to 3 Rh; C to 1 Rh (×3); C to 2 Rh (×2)"}, "along_the_path": {"before": {"eV_against_the_top_on_the_structures_mesh": -1.12, "parting_C1–C2_Å": 1.45, "bonded": "C to 3 Rh (×2); C to 1 Rh (×4); C to 2 Rh"}, "top": {"eV_against_the_top_on_the_structures_mesh": 0.0, "parting_C1–C2_Å": 2.04, "bonded": "C to 3 Rh (×2); C to 1 Rh (×4); C to 2 Rh"}, "after": {"eV_against_the_top_on_the_structures_mesh": -0.55, "parting_C1–C2_Å": 2.99, "bonded": "C to 3 Rh (×3); C to 2 Rh; C to 1 Rh (×3)"}}, "at_the_top": {"bonds_to_the_slab_Å": {"C1–Rh(s)": [1.88, 1.91, 1.99], "C2–Rh(s)": [1.99], "C4–Rh(s)": [2.13, 2.15], "C5–Rh(s)": [2.18], "C7–Rh(s)": [2.21], "C9–Rh(s)": [2.3], "C11–Rh(s)": [1.97, 2.0, 2.0]}, "own_bonds_Å": {"C2–C4": 1.4, "C4–C5": 1.47, "C5–C7": 1.45, "C7–C9": 1.43, "C9–C11": 1.45}, "bader_charge_e": -0.95, "bader_charges_e": {"C1": -0.39, "C2": -0.12, "C4": -0.17, "C5": -0.07, "C7": -0.07, "C9": -0.07, "C11": -0.31}, "work_function_eV": {"clean": 5.15, "with_it": 4.63}, "d_band_centre_of_the_bonded_atoms_when_clean_eV": -1.75, "largest_move_of_a_slab_atom_Å": 0.39, "wavenumbers_cm-1": "359i 192 234 295 323 336 355 395 407 469 480 521 554 564 620 717 747 761 790 875 908 994 1070 1106 1152 1208 1303 1341 1371 2951 3016 3047 3050", "structure_Å": "C1 0.00 0.00 0.80; C2 -1.07 -1.72 1.02; H3 -1.65 -1.43 1.90; C4 -0.66 -3.02 0.70; C5 -1.16 -4.19 1.45; H6 -1.88 -3.94 2.25; C7 -0.31 -5.32 1.75; H8 -0.56 -5.90 2.65; C9 1.02 -5.46 1.24; H10 1.71 -6.14 1.76; C11 1.61 -4.55 0.28; Rh(s) -0.91 -0.83 -0.75; Rh(s) -0.50 1.70 0.10; Rh(s) 1.74 -0.06 0.11; Rh(s) -1.24 -3.39 -1.34; Rh(s) 1.16 -2.71 -0.37; Rh(s) -2.57 -5.12 0.07; Rh(s) -0.47 -6.81 0.12; Rh(s) 0.90 -5.19 -1.48; Rh(s) 3.36 -4.34 -0.60"}}, "run_times": ["a search for a fragment's poses with the learned potential PET-MAD (83 atoms): 705 s on 16 vCPUs (Intel Xeon).", "a search for a step's saddles with the learned potential PET-MAD (83 atoms): 1,088 s on 16 vCPUs (AMD EPYC).", "rev-vdW-DF2 search for a saddle and its ends in our DFT code, with the learned potential PET-MAD choosing the steps, 2 runs (83 atoms): 806 to 1,198 s each on 16 vCPUs (Intel Xeon).", "rev-vdW-DF2 relaxation of a slab in our DFT code (72 atoms): 34 s on 16 vCPUs (AMD EPYC).", "rev-vdW-DF2 single point on a slab in our DFT code, with a search for lower electronic states, 3 runs (72 to 83 atoms): 25 to 1,206 s each on 16 vCPUs (AMD EPYC).", "r²SCAN+rVV10 single point on a slab in our DFT code, with a search for lower electronic states, 2 runs (72 to 83 atoms): 122 to 302 s each on 16 vCPUs (AMD EPYC, Intel Xeon).", "optB88-vdW single point on a slab in our DFT code, with a search for lower electronic states, 2 runs (72 to 83 atoms): 38 to 64 s each on 16 vCPUs (AMD EPYC).", "RPBE single point on a slab in our DFT code, with a search for lower electronic states, 2 runs (72 to 83 atoms): 29 to 89 s each on 16 vCPUs (AMD EPYC).", "searches for saddles and their ends with a learned potential, and not DFT (83 atoms): 30 s on one shared H100.", "rev-vdW-DF2 force constants of an adsorbate by finite differences in our DFT code, 2 runs (83 atoms): 514 to 884 s each on 16 vCPUs (AMD EPYC)."]}